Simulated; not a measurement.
{"formula": "NbNi2Ir", "space_group": "P4/mmm", "property": "Mössbauer parameters", "of": {"nucleus": "193Ir"}, "method": {"name": "r²SCAN", "program": "dft", "known_error": "These runs use's own PAW data, which differ from the ground state's."}, "notes": ["Spin–orbit coupling is left out, which can move the gradients at and beside Ir. In our tests it moved some heavy elements' by next to nothing, and Bi's in Bi₂Se₃ by over half."], "caution": "The crystal's structure or ground state is in some doubt; see the notes after the results.", "values": {"sites": {"Ir": {"isomer_shift_mm_per_s": 1.28, "quadrupole_splitting_mm_per_s": -1.67, "Vzz_1e21_V_per_m2": -10.9, "asymmetry": 0, "Vzz_axis": "along c"}}}, "structure": {"cell": {"a": 3.721, "c": 3.78}, "sites": [["Nb", "1a", 0, 0, 0], ["Ni", "2e", 0, 0.5, 0.5], ["Ir", "1c", 0.5, 0.5, 0]], "relaxed_in": "r²SCAN", "starting_structure": "a calculated one from the Alexandria database"}, "ground_state": {"method": "r²SCAN", "program": "dft", "energy_above_hull_meV_per_atom": 39, "magnetic_order": "none"}, "notes_on_the_results": {"notes": ["The parameters are for atoms at rest. Velocities are for the γ ray of 73 keV. The splitting has the sign of eQVzz, for the ground level's tabulated quadrupole moment Q of +751 mb (Stone, IAEA, INDC(NDS)-0833, 2021).", "By Löwdin's projections in the DFT code, Ir's d orbitals hold 8.02 electrons, and dxy + dx²−y² − (dxz + dyz)/2 − dz² is −0.05, with z along the axis of Vzz. These counts move charge from anions to cations, so they compare only between sites with like neighbours, and to about 0.03 electron. A positive imbalance makes Vzz more positive, but uneven p orbitals, which aren't counted, often outweigh it.", "The isomer shift is against Ir metal, from the density at the nucleus by a straight line that is fitted to the measured shifts of 7 sites. So few sites make the known error itself unsure, and five of them are complex ions, which we calculated in salts of our own choice.", "The remaining notes are on the crystal's structure and ground state.", "The crystal lies 39 meV per atom above another structure of this formula, one from OQMD in space group Cmcm."]}, "run_times": {"this_property": ["r²SCAN single point with electric field gradients (4 atoms, 18,522 k-points): 2.0 min on 4 vCPUs (Intel Xeon).", "r²SCAN single point with electric field gradients on a coarser k-mesh as a check (4 atoms, 7,260 k-points): 36 s on 4 vCPUs (Intel Xeon).", "r²SCAN single point (4 atoms, 3,888 k-points): 14 s on 4 vCPUs (AMD EPYC).", "Together these used 11 vCPU-minutes."]}}